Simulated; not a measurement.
{"formula": "HfMn4P2", "space_group": "P4_2/mnm", "property": "magnetic ground state among collinear orders", "method": {"name": "r²SCAN", "program": "dft", "known_error": "On metals of V to Ni other than oxides and halides in our tests, it told rightly whether a magnet has a net moment or is an antiferromagnet in 82 of 96, made strong magnets' net moments 14% too large on average, and gave moments to 13 of 22 that have no magnetic order. Its competing phases and elements may have used any of our builds. Put on one zero, their energies agreed within 0.13 meV per atom in nine of ten, but about one magnetic run in fifty ended in another state."}, "notes": ["The moments are spins alone, and a site's is that within a sphere whose radius is about 0.4 of its atom's shortest bond.", "The values with spin–orbit coupling rest on a further run, with no atom moved and the spins started along c. All the others leave it out.", "Plain r²SCAN's moments in the antiferromagnetic metals that we tested were about right where the measured ones are large, but 1 to 2 μB too high where those are about 2 μB or less. Plain r²SCAN also gives moments, small or large, to many metals that have no magnetic order."], "caution": "Some of these results are doubtful; see the notes after them.", "values": {"magnetic_order": "antiferromagnetic", "kind_of_order_is_decided_in_this_method": true, "net_moment_μB_per_formula_unit": 0.0, "site_moments_μB": {"Hf": [0.08, -0.08], "Mn": [2.28, -2.28]}, "with_spin_orbit": {"sizes_of_spin_moments_μB": {"Mn": 2.28}}, "without_it_on_the_same_k_points": {"sizes_of_spin_moments_μB": {"Mn": 2.29}}, "list_of_orders": [{"order": "the ground state's order (spins opposed in none of the bridged Mn–Mn pairs at 2.49 Å, none of the other Mn–Mn pairs at 2.50 Å, all of the Mn–Mn pairs at 2.57 Å and none at 3.74 Å)", "energy_meV_per_magnetic_atom": -219}, {"order": "spins opposed in half of the bridged Mn–Mn pairs at 2.49 Å, none of the other Mn–Mn pairs at 2.50 Å, all of the Mn–Mn pairs at 2.57 Å and none at 3.74 Å", "energy_meV_per_magnetic_atom": -171}, {"order": "spins opposed in none of the bridged Mn–Mn pairs at 2.49 Å, all of the other Mn–Mn pairs at 2.50 Å, half of the Mn–Mn pairs at 2.57 Å and all at 3.74 Å", "energy_meV_per_magnetic_atom": -161}, {"order": "spins opposed in all of the bridged Mn–Mn pairs at 2.49 Å, none of the other Mn–Mn pairs at 2.50 Å, all of the Mn–Mn pairs at 2.57 Å and none at 3.74 Å", "energy_meV_per_magnetic_atom": -112}, {"order": "parallel spins (1.8 μB on Mn)", "energy_meV_per_magnetic_atom": 0}]}, "structure": {"cell": {"a": 6.945, "c": 3.737}, "sites": [["Hf", "2a", 0, 0, 0], ["Mn", "8i", 0.1561, 0.5903, 0], ["P", "4f", 0.2892, 0.2892, 0]], "relaxed_in": "r²SCAN", "starting_structure": "a calculated one, made by putting other elements into a structure from the Materials Project or the Crystallography Open Database and relaxing it with the learned potential PET-OMat"}, "ground_state": {"method": "r²SCAN", "program": "dft", "energy_above_hull_meV_per_atom": 59}, "notes_on_the_results": {"notes": ["By their coarse meshes of k-points, the list's energies can be several meV off.", "Spins are parallel out to 2.50 Å, and opposed in all of the Mn–Mn pairs at 2.57 Å. The spins form alternating (001) layers, 1.9 Å apart.", "This is the lowest state found from 52 collinear starts. The list's distances and energies, per Mn, are from rougher runs with fewer k-points, on one structure close to the final one. With the two compared states relaxed and with the full k-points, this state lies 97 meV per Mn below parallel spins. The list leaves out further states, from −133 up."]}}